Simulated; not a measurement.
{"material": "amorphous SiO₂", "defect": "Os in place of Si", "method": "These results are calculated by density functional theory, in the hybrid HSE06 unless a key names another functional. The film is modelled by 6 periodic cells, with no surface, which were chosen from 12 for a low energy, a wide gap and few dangling bonds. First the learned potential PET-MAD-S 1.6 quenched them from the melt at about 80 K/ps, with springs to keep hot anions from pairing. r²SCAN then aged each by keeping whichever of over 100 local disturbances lowered it, and r²SCAN+rVV10 relaxed it to zero stress. Plain r²SCAN then relaxed its atoms once more. Each site is a random Si atom of a cell. The film only relaxes about the defect, and isn't melted or annealed with it, so an impurity that was there during growth may be bonded otherwise. Our plane-wave PAW DFT code relaxed each charge at fixed volume and spin, first in r²SCAN (500 eV) from distorted starts and from the neighbouring charges' structures, and then in HSE06 (450 eV) from the best of those, at the k-point (¼, ¼, ¼), with Γ too for the band edges. Spin–orbit coupling and zero-point motion are left out. Charged cells have Kumagai and Oba's correction, and vertical levels that of Gake et al., both in our own code, with the film's dielectric constants from perturbation theory in r²SCAN, at Γ in one to three of its cells.", "known_error": "In our tests, mostly on vacancies, H and main-group guests in oxides and nitrides, a site's thermodynamic level in HSE06 moved by 0.05 eV in VASP at the same structures (root mean square), by 0.2 in a cell four times as large, and by 0.2 with 60% more starts, which moved a mean of six sites by 0.1. Most hardly moved, and a few by 1 eV or more. Those starts moved HSE06's vertical levels by 0.4 eV, and formation energies in both HSE06 and r²SCAN by 0.2, apart from two sites in Si₃N₄. Where we compared them, HSE06's gaps of such cells lay from about 1.5 eV under measured ones (SiO₂ and AlN) to about 1 over (Nb₂O₅), so whether a level near an edge is in a real film's gap isn't settled.", "check_against_measurements": "In HSE06, eleven vertical levels in amorphous oxides were 0.9 eV from measured absorption, photoemission and detrapping energies (root mean square), which misses our bar of 0.6, though an absorption also has the attraction that these leave out. The error in a change was 1.2 eV, against 2.1 for predicting none. HSE06's thermodynamic levels in two silicate glasses failed against redox potentials in melts: under 80% of pairs were in order, and changes were worse than predicting none. A melt compensates each charge and these cells don't, and the errors follow the defect's charge, by about 1 eV for each unit.", "warnings": ["Some of these results are doubtful; see the notes after them."], "definitions": "A level is the Fermi level at which two relaxed charges are equal in energy, whatever barrier lies between them. A vertical level keeps the atoms of its first charge, and has no attraction between electron and hole. Each method's edges are its own highest filled and lowest empty levels of the same cell with nothing added. They can be tail states, and they and the film's own traps can lie on the miscoordinated atoms that a fast quench leaves. U is the level at which a charge gains an electron less that at which it loses one. It is given only at sites where every carrier is on or beside the defect, and the spin on the Os changes in both steps with no bond between anions made or broken, so its mean needn't be the difference of the mean levels. A carrier counts as spread if under about half of it lies in a sphere of 15 atoms' volume. So small a cell can't hold a shallow, hydrogen-like state. A state with no unpaired electron is spin-restricted. Each method has its own state of each charge, which is the lowest that it found, except that one with a spread carrier has to be 0.7 eV lower to count, and one with a carrier trapped elsewhere 0.5 eV. Charges that weren't tried can be lower, as the film itself can trap further carriers. A bond is any contact within 0.45 Å of the covalent radii's sum that no third atom bridges at over 80°. Formation energies have the Fermi level at the method's own valence edge, and exchange atoms with hcp Os and Si. They leave out what the glass itself gained, where undoing the defect shows a gain. If the Os held all the change, its formal valence would be the charge plus 4. An atom's spin or share is that in its Voronoi cell.", "charges_tried": ["+2", "+1", "0", "−1", "−2"], "site": "6 of 6", "place_angstrom": [-0.3, 0.79, 10.53], "bonds_of_the_Si_that_was_there_in_r2scan": "O at 1.60, O at 1.61, O at 1.61, O at 1.61 Å", "the_host_cells_atoms_by_number_of_bonds_in_r2scan": {"O": {"2": 72}, "Si": {"4": 36}}, "structure_before_relaxing_made_from_the_r2scan_host": {"lattice_angstrom": [[11.895, -0.315, -0.535], [-0.315, 11.763, -0.245], [-0.535, -0.245, 11.568]], "positions_angstrom": {"O1": [7.01, 2.31, 7.44], "O2": [3.79, 7.68, 5.48], "O3": [6.27, 6.72, 5.61], "O4": [5.13, 6.77, 0.76], "O5": [3.93, 9.84, 2.13], "O6": [6.2, 2.15, 0.77], "O7": [4.77, 0.91, 2.58], "O8": [8.99, 0.63, 6.83], "O9": [10.83, 5.07, 5.82], "O10": [11.4, 1.51, 8.77], "O11": [4.18, 3.23, 3.4], "O12": [0.66, 2.2, 5.0], "O13": [10.05, 10.08, 6.47], "O14": [0.04, 6.63, 8.41], "O15": [2.13, 10.5, 0.28], "O16": [8.41, 5.44, 6.81], "O17": [2.08, 1.24, 6.97], "O18": [3.14, 10.77, 6.29], "O19": [2.69, 3.73, 0.5], "O20": [10.22, 3.77, 8.01], "O21": [8.09, 3.7, -0.16], "O22": [11.34, 9.87, 0.41], "O23": [8.19, 1.07, -0.55], "O24": [7.39, 6.51, 1.95], "O25": [7.14, 1.1, 5.07], "O26": [2.71, 5.65, 10.67], "O27": [1.07, 5.8, 0.58], "O28": [11.13, 7.71, 5.82], "O29": [10.66, 0.18, 4.89], "O30": [2.34, 1.82, 2.39], "O31": [4.39, 5.68, 4.0], "O32": [10.57, 6.44, 10.13], "O33": [2.72, 7.92, 7.86], "O34": [10.15, 0.17, 10.63], "O35": [3.76, 1.35, 0.21], "O36": [8.92, 3.07, 5.81], "O37": [5.31, 3.92, 5.64], "O38": [3.78, 5.61, 7.1], "O39": [8.96, 4.37, 2.26], "O40": [5.44, 11.28, 0.52], "O41": [9.53, -0.34, 1.28], "O42": [0.64, 4.11, 9.96], "O43": [2.88, 8.02, 0.55], "O44": [6.59, 4.36, 3.34], "O45": [10.07, 8.13, 8.19], "O46": [5.7, 10.63, 5.77], "O47": [10.46, 4.79, 0.2], "O48": [4.04, 7.93, 10.1], "O49": [5.84, 2.22, 9.77], "O50": [2.49, 10.02, 9.41], "O51": [0.55, 3.34, 7.46], "O52": [8.44, 6.0, 4.28], "O53": [2.68, 3.6, 5.96], "O54": [6.37, 9.0, 1.28], "O55": [4.45, 3.1, 7.88], "O56": [3.46, 1.0, 4.77], "O57": [0.42, 8.62, 10.13], "O58": [10.0, 2.28, 0.91], "O59": [5.52, 7.82, 3.32], "O60": [1.1, 1.72, 0.12], "O61": [11.25, 7.17, 1.14], "O62": [8.12, 10.59, 4.76], "O63": [6.15, 10.86, 3.13], "O64": [8.51, 7.96, 6.07], "O65": [1.36, 9.08, 2.39], "O66": [5.13, 0.51, 7.88], "O67": [4.7, 9.65, 8.07], "O68": [0.16, 11.23, 9.79], "O69": [-0.16, 0.5, 3.05], "O70": [0.94, 11.39, 4.85], "O71": [10.65, 9.41, 2.6], "O72": [1.41, 6.48, 6.14], "Si73": [6.69, 2.12, 11.11], "Si74": [2.58, 0.16, 5.86], "Si75": [11.22, 7.31, 8.96], "Si76": [-0.22, 8.99, 2.05], "Si77": [2.59, 9.38, 1.37], "Si78": [11.45, 6.03, 0.0], "Si79": [4.05, 4.07, 6.67], "Si80": [5.48, 10.26, 1.8], "Si81": [9.93, 8.48, 6.62], "Si82": [5.12, 0.99, 1.01], "Si83": [1.14, 10.05, 10.3], "Si84": [6.65, 11.24, 4.6], "Si85": [9.39, 3.79, 0.82], "Si86": [8.01, 1.81, 6.27], "Si87": [10.57, 10.74, 1.59], "Si88": [7.88, 6.53, 5.71], "Si89": [9.61, 0.86, 0.18], "Si90": [4.62, 10.83, 6.95], "Si91": [1.51, 4.69, 11.2], "Si92": [9.32, 11.23, 5.64], "Si93": [5.01, 7.03, 4.63], "Si94": [6.11, 7.49, 1.82], "Si95": [2.91, 6.91, 6.63], "Si96": [7.85, 5.31, 2.94], "Si97": [2.47, 2.16, 0.8], "Si98": [-0.25, 3.35, 8.85], "Si99": [0.13, 0.71, 4.62], "Si100": [1.46, 2.62, 6.36], "Si101": [9.59, 4.33, 6.61], "Si102": [5.17, 4.27, 4.07], "Si103": [5.61, 2.02, 8.21], "Si104": [3.52, 8.88, 8.88], "Si105": [3.64, 1.73, 3.36], "Si106": [3.45, 6.96, 11.27], "Si107": [-0.07, 6.61, 6.78], "Os108": [-0.3, 0.79, 10.53]}}, "gap_in_hse06_ev": 7.48, "gap_in_r2scan_ev": 6.37, "levels": [{"charges": "+2/+1", "above_valence_edge_in_hse06_ev": 0.51, "below_conduction_edge_in_hse06_ev": 6.98, "above_valence_edge_in_r2scan_ev": -0.17}, {"charges": "+1/0", "above_valence_edge_in_hse06_ev": 2.81, "below_conduction_edge_in_hse06_ev": 4.68, "above_valence_edge_in_r2scan_ev": 2.05}, {"charges": "0/−1", "above_valence_edge_in_hse06_ev": 4.49, "below_conduction_edge_in_hse06_ev": 2.99, "above_valence_edge_in_r2scan_ev": 3.69}, {"charges": "−1/−2", "above_valence_edge_in_hse06_ev": 6.72, "below_conduction_edge_in_hse06_ev": 0.77, "above_valence_edge_in_r2scan_ev": 5.77}], "vertical_levels": [{"from_charge": "+2", "to_charge": "+1", "above_valence_edge_in_hse06_ev": 1.76, "below_conduction_edge_in_hse06_ev": 5.72}, {"from_charge": "+1", "to_charge": "+2", "above_valence_edge_in_hse06_ev": -0.68, "below_conduction_edge_in_hse06_ev": 8.17, "notes_on_hse06": ["Here it lies within the valence band."]}, {"from_charge": "+1", "to_charge": "0", "above_valence_edge_in_hse06_ev": 4.03, "below_conduction_edge_in_hse06_ev": 3.45}, {"from_charge": "0", "to_charge": "+1", "above_valence_edge_in_hse06_ev": 1.43, "below_conduction_edge_in_hse06_ev": 6.06}, {"from_charge": "0", "to_charge": "−1", "above_valence_edge_in_hse06_ev": 5.96, "below_conduction_edge_in_hse06_ev": 1.53}, {"from_charge": "−1", "to_charge": "0", "above_valence_edge_in_hse06_ev": 3.28, "below_conduction_edge_in_hse06_ev": 4.2}, {"from_charge": "−1", "to_charge": "−2", "above_valence_edge_in_hse06_ev": 8.62, "below_conduction_edge_in_hse06_ev": -1.14, "notes_on_hse06": ["Here it lies within the conduction band."]}, {"from_charge": "−2", "to_charge": "−1", "above_valence_edge_in_hse06_ev": 4.96, "below_conduction_edge_in_hse06_ev": 2.52}], "u_by_charge_in_hse06_ev": {"+1": 2.3, "0": 1.69, "−1": 2.22}, "states_in_hse06": [{"charge": "+2", "unpaired_electrons": 2, "carriers": "on or beside the defect", "lowest_of_the_charges_tried_at_fermi_levels": "below 0.51 eV", "formation_energy_in_r2scan_ev": 7.3, "correction_included_in_hse06_ev": 1.94, "bonds_of_the_added_Os": "O at 1.75, O at 1.76, O at 1.77, O at 1.79 Å", "atoms_with_most_spin": [{"atom": "Os108", "spin": 1.14}, {"atom": "O60", "spin": 0.29, "from_the_added_atom_angstrom": 1.8, "bonds": "Si at 1.70, Os at 1.79 Å"}, {"atom": "O68", "spin": 0.18, "from_the_added_atom_angstrom": 1.8, "bonds": "Si at 1.73, Os at 1.77 Å"}, {"atom": "O34", "spin": 0.16, "from_the_added_atom_angstrom": 1.8, "bonds": "Si at 1.74, Os at 1.76 Å"}], "other_minima": [{"uncorrected_energy_over_this_in_hse06_ev": 0.16, "unpaired_electrons": 0}], "unpaired_electrons_tried_in_either_method": [0, 2], "starts": {"HSE06": 2, "r²SCAN": 18}, "largest_force_ev_per_angstrom": 0.022, "relaxed_positions_of_atoms_that_moved_over_0.15_angstrom": {"O6": [5.98, 2.16, 0.73], "O7": [4.64, 0.81, 2.57], "O10": [11.39, 1.6, 8.64], "O19": [2.55, 3.67, 0.48], "O21": [8.04, 3.66, 0.0], "O23": [8.06, 1.05, -0.32], "O34": [9.9, 0.15, 10.66], "O35": [3.6, 1.26, 0.22], "O48": [4.17, 7.78, 10.01], "O50": [2.63, 9.88, 9.49], "O60": [0.93, 1.63, 0.29], "O65": [1.37, 8.93, 2.36], "O68": [0.36, 11.13, 9.75], "Si83": [1.32, 9.84, 10.38], "Si89": [9.43, 0.86, 0.44], "Si98": [-0.22, 3.6, 8.75], "Si104": [3.65, 8.78, 8.84], "Os108": [-0.43, 0.69, 10.42]}}, {"charge": "+1", "unpaired_electrons": 1, "carriers": "on or beside the defect", "lowest_of_the_charges_tried_at_fermi_levels": "above 0.51 eV and below 2.81 eV", "formation_energy_in_r2scan_ev": 7.12, "correction_included_in_hse06_ev": 0.56, "bonds_of_the_added_Os": "O at 1.78, O at 1.80, O at 1.81, O at 1.84 Å", "atoms_with_most_spin": [{"atom": "Os108", "spin": 0.65}, {"atom": "O68", "spin": 0.13, "from_the_added_atom_angstrom": 1.8, "bonds": "Si at 1.67, Os at 1.80 Å"}], "other_minima": [{"uncorrected_energy_over_this_in_hse06_ev": 0.53, "unpaired_electrons": 3}], "unpaired_electrons_tried_in_either_method": [1, 3], "starts": {"HSE06": 2, "r²SCAN": 12}, "largest_force_ev_per_angstrom": 0.026, "relaxed_positions_of_atoms_that_moved_over_0.15_angstrom": {"O6": [5.93, 2.17, 0.72], "O7": [4.66, 0.79, 2.6], "O10": [11.36, 1.56, 8.47], "O11": [4.35, 3.14, 3.4], "O18": [3.17, 10.82, 6.43], "O19": [2.38, 3.54, 0.47], "O21": [7.97, 3.71, 0.06], "O23": [8.06, 1.1, -0.27], "O26": [2.71, 5.48, 10.77], "O30": [2.31, 1.85, 2.55], "O34": [9.9, 0.41, 10.57], "O35": [3.56, 1.22, 0.28], "O39": [9.08, 4.5, 2.35], "O48": [4.13, 7.67, 10.0], "O50": [2.74, 9.87, 9.52], "O51": [0.62, 3.49, 7.38], "O58": [9.97, 2.34, 1.05], "O60": [0.89, 1.31, 0.48], "O65": [1.37, 8.92, 2.35], "O66": [5.22, 0.48, 8.01], "O68": [0.62, 11.31, 9.71], "Si73": [6.57, 2.17, 11.23], "Si82": [4.97, 0.91, 1.02], "Si83": [1.36, 9.95, 10.32], "Si89": [9.52, 0.95, 0.35], "Si97": [2.31, 2.01, 0.95], "Si98": [-0.26, 3.51, 8.71], "Si104": [3.67, 8.73, 8.85], "Si106": [3.5, 6.82, 11.24], "Os108": [-0.35, 0.74, 10.38]}}, {"charge": "0", "unpaired_electrons": 2, "carriers": "on or beside the defect", "lowest_of_the_charges_tried_at_fermi_levels": "above 2.81 eV and below 4.49 eV", "formation_energy_in_r2scan_ev": 9.17, "bonds_of_the_added_Os": "O at 1.83, O at 1.86, O at 1.86, O at 1.89 Å", "atoms_with_most_spin": [{"atom": "Os108", "spin": 1.39}, {"atom": "O34", "spin": 0.18, "from_the_added_atom_angstrom": 1.9, "bonds": "Si at 1.60, Os at 1.89 Å"}, {"atom": "O68", "spin": 0.18, "from_the_added_atom_angstrom": 1.9, "bonds": "Si at 1.61, Os at 1.86 Å"}, {"atom": "O10", "spin": 0.1, "from_the_added_atom_angstrom": 1.8, "bonds": "Si at 1.64, Os at 1.83 Å"}], "other_minima": [{"uncorrected_energy_over_this_in_hse06_ev": 0.2, "unpaired_electrons": 0}, {"uncorrected_energy_over_this_in_hse06_ev": 0.26, "unpaired_electrons": 4}], "unpaired_electrons_tried_in_either_method": [0, 2, 4], "starts": {"HSE06": 3, "r²SCAN": 14}, "largest_force_ev_per_angstrom": 0.041, "relaxed_positions_of_atoms_that_moved_over_0.15_angstrom": {"O6": [5.9, 2.2, 0.73], "O10": [11.3, 1.53, 8.42], "O11": [4.38, 3.14, 3.43], "O18": [3.18, 10.83, 6.46], "O19": [2.32, 3.47, 0.47], "O21": [7.94, 3.77, 0.12], "O23": [8.05, 1.15, -0.21], "O26": [2.7, 5.42, 10.8], "O30": [2.34, 1.84, 2.58], "O34": [9.92, 0.98, 10.5], "O35": [3.57, 1.19, 0.31], "O39": [9.1, 4.59, 2.39], "O41": [9.76, -0.27, 1.12], "O44": [6.7, 4.44, 3.42], "O47": [10.33, 4.83, 0.11], "O48": [4.15, 7.58, 10.0], "O49": [5.97, 2.35, 9.8], "O50": [2.85, 9.83, 9.58], "O51": [0.59, 3.5, 7.37], "O52": [8.42, 6.23, 4.33], "O57": [0.53, 8.67, 10.0], "O58": [9.9, 2.41, 1.19], "O60": [0.91, 1.17, 0.54], "O64": [8.43, 8.06, 6.23], "O65": [1.39, 8.91, 2.35], "O66": [5.25, 0.46, 8.08], "O67": [4.85, 9.52, 8.04], "O68": [0.76, 11.31, 9.66], "O69": [-0.03, 0.44, 3.08], "Si73": [6.57, 2.21, 11.26], "Si83": [1.42, 9.99, 10.29], "Si85": [9.33, 3.9, 0.95], "Si87": [10.72, 10.75, 1.51], "Si89": [9.59, 1.1, 0.27], "Si91": [1.39, 4.54, 11.22], "Si96": [7.91, 5.46, 3.02], "Si97": [2.28, 1.94, 0.96], "Si98": [-0.3, 3.43, 8.72], "Si104": [3.71, 8.68, 8.87], "Si106": [3.49, 6.77, 11.26], "Os108": [-0.29, 0.73, 10.38]}}, {"charge": "−1", "unpaired_electrons": 3, "carriers": "on or beside the defect", "lowest_of_the_charges_tried_at_fermi_levels": "above 4.49 eV and below 6.72 eV", "formation_energy_in_r2scan_ev": 12.86, "correction_included_in_hse06_ev": 0.27, "bonds_of_the_added_Os": "O at 1.92, O at 1.93, O at 1.94, O at 1.94 Å", "atoms_with_most_spin": [{"atom": "Os108", "spin": 2.26}, {"atom": "O10", "spin": 0.18, "from_the_added_atom_angstrom": 1.9, "bonds": "Si at 1.60, Os at 1.94 Å"}, {"atom": "O68", "spin": 0.18, "from_the_added_atom_angstrom": 1.9, "bonds": "Si at 1.58, Os at 1.93 Å"}, {"atom": "O34", "spin": 0.16, "from_the_added_atom_angstrom": 1.9, "bonds": "Si at 1.59, Os at 1.92 Å"}], "unpaired_electrons_tried_in_either_method": [1, 3, 5], "starts": {"HSE06": 1, "r²SCAN": 16}, "largest_force_ev_per_angstrom": 0.013, "relaxed_positions_of_atoms_that_moved_over_0.15_angstrom": {"O6": [5.95, 2.17, 0.74], "O7": [4.72, 0.76, 2.63], "O10": [11.39, 1.44, 8.17], "O11": [4.47, 3.09, 3.47], "O18": [3.19, 10.83, 6.5], "O19": [2.26, 3.42, 0.5], "O21": [7.92, 3.8, 0.15], "O22": [11.5, 9.8, 0.31], "O23": [8.15, 1.2, -0.25], "O26": [2.67, 5.36, 10.82], "O27": [0.96, 5.66, 0.59], "O30": [2.38, 1.86, 2.61], "O32": [10.7, 6.58, 10.16], "O34": [10.04, 1.3, 10.5], "O35": [3.58, 1.21, 0.33], "O39": [9.12, 4.66, 2.39], "O41": [9.9, -0.19, 1.01], "O42": [0.51, 4.05, 9.9], "O43": [2.92, 7.91, 0.45], "O44": [6.75, 4.45, 3.45], "O47": [10.28, 4.9, 0.09], "O48": [4.12, 7.53, 9.99], "O49": [5.98, 2.35, 9.81], "O50": [2.89, 9.83, 9.59], "O51": [0.68, 3.6, 7.36], "O52": [8.42, 6.28, 4.32], "O53": [2.79, 3.55, 5.87], "O56": [3.57, 0.96, 4.9], "O57": [0.56, 8.73, 9.94], "O58": [9.89, 2.47, 1.25], "O60": [0.92, 1.0, 0.66], "O64": [8.42, 8.05, 6.26], "O65": [1.4, 8.93, 2.34], "O66": [5.27, 0.44, 8.1], "O67": [4.87, 9.48, 8.04], "O68": [0.85, 11.4, 9.57], "O69": [0.02, 0.46, 3.11], "O70": [1.01, 11.39, 5.01], "O71": [10.72, 9.48, 2.48], "Si73": [6.61, 2.2, 11.27], "Si74": [2.64, 0.2, 6.01], "Si77": [2.63, 9.24, 1.31], "Si83": [1.43, 10.08, 10.23], "Si85": [9.32, 3.96, 0.96], "Si87": [10.83, 10.81, 1.44], "Si88": [7.82, 6.64, 5.78], "Si89": [9.7, 1.22, 0.22], "Si90": [4.71, 10.79, 7.08], "Si91": [1.35, 4.47, 11.21], "Si96": [7.92, 5.49, 3.03], "Si97": [2.23, 1.87, 0.98], "Si98": [-0.27, 3.34, 8.67], "Si102": [5.31, 4.24, 4.13], "Si104": [3.7, 8.67, 8.88], "Si105": [3.72, 1.68, 3.47], "Si106": [3.44, 6.73, 11.25], "Os108": [-0.22, 0.84, 10.39]}}, {"charge": "−2", "unpaired_electrons": 2, "carriers": "on or beside the defect", "lowest_of_the_charges_tried_at_fermi_levels": "above 6.72 eV", "formation_energy_in_r2scan_ev": 18.63, "correction_included_in_hse06_ev": 1.38, "bonds_of_the_added_Os": "O at 1.93, O at 1.93, O at 1.97, O at 2.06 Å", "atoms_with_most_spin": [{"atom": "Os108", "spin": 1.55}, {"atom": "O68", "spin": 0.18, "from_the_added_atom_angstrom": 1.9, "bonds": "Si at 1.58, Os at 1.93 Å"}, {"atom": "O34", "spin": 0.15, "from_the_added_atom_angstrom": 1.9, "bonds": "Si at 1.60, Os at 1.93 Å"}], "unpaired_electrons_tried_in_either_method": [0, 2, 4], "starts": {"HSE06": 1, "r²SCAN": 15}, "largest_force_ev_per_angstrom": 0.03, "relaxed_positions_of_atoms_that_moved_over_0.15_angstrom": {"O4": [5.22, 6.63, 0.73], "O5": [3.96, 9.69, 2.17], "O6": [5.98, 2.07, 0.63], "O10": [11.5, 1.46, 8.32], "O11": [4.34, 3.14, 3.36], "O12": [0.57, 2.26, 5.15], "O13": [9.95, 10.09, 6.59], "O15": [2.32, 10.34, 0.26], "O18": [3.16, 10.87, 6.41], "O19": [2.2, 3.39, 0.58], "O21": [7.9, 3.81, 0.16], "O22": [11.54, 9.69, 0.1], "O23": [8.29, 1.27, -0.44], "O26": [2.69, 5.32, 10.89], "O27": [0.97, 5.69, 0.7], "O32": [10.71, 6.52, 10.21], "O34": [10.31, 1.6, 10.68], "O35": [3.52, 1.16, 0.27], "O39": [9.07, 4.63, 2.45], "O41": [10.07, -0.17, 0.78], "O42": [0.48, 4.14, 9.99], "O43": [3.01, 7.88, 0.48], "O44": [6.65, 4.5, 3.4], "O47": [10.29, 4.91, 0.19], "O48": [4.11, 7.5, 9.95], "O49": [5.99, 2.39, 9.75], "O50": [2.88, 9.82, 9.56], "O51": [0.71, 3.64, 7.46], "O52": [8.38, 6.26, 4.36], "O57": [0.63, 8.63, 9.95], "O58": [9.79, 2.46, 1.33], "O60": [0.79, 0.56, 0.97], "O64": [8.39, 7.99, 6.35], "O65": [1.44, 8.88, 2.3], "O66": [5.24, 0.45, 8.07], "O67": [4.82, 9.49, 7.99], "O68": [0.78, 11.31, 9.62], "O69": [-0.17, 0.73, 3.15], "O71": [11.02, 9.78, 2.35], "Si76": [-0.16, 9.02, 1.92], "Si77": [2.68, 9.2, 1.33], "Si81": [9.87, 8.5, 6.76], "Si82": [4.94, 0.89, 0.97], "Si83": [1.42, 10.01, 10.25], "Si85": [9.29, 3.95, 1.01], "Si87": [11.2, 11.07, 1.13], "Si88": [7.78, 6.59, 5.83], "Si89": [9.8, 1.29, 0.18], "Si91": [1.33, 4.47, 11.32], "Si96": [7.88, 5.49, 3.04], "Si97": [2.05, 1.74, 0.82], "Si104": [3.69, 8.66, 8.85], "Si106": [3.49, 6.69, 11.24], "Os108": [-0.05, 0.91, 10.59]}}], "notes_on_the_results": {"warnings": ["HSE06 often shares a hole between two O in silica, as at five of our six sites of Al there, where spin resonance finds it on one."]}}